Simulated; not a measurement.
{"material": "amorphous Si₅₄Al₂₉B₁₇ oxide", "family": "silicate glasses and oxynitrides", "design": {"base": "Si", "second": "B", "second_percent": 17, "third": "Al", "third_percent": 29, "fourth": null, "fourth_percent": 0, "nitrogen": 0}, "nominal_atomic_percent": {"Al": 10.47, "B": 6.14, "O": 63.9, "Si": 19.49}, "method": "One cell of this glass, which learned potentials quenched from the melt and DFT then relaxed. One cell's values scatter about the glass's. Springs kept the hot anions from pairing. So fast a quench leaves more disorder than a real glass has, and the composition may really crystallise or unmix. VASP then calculated the cells in r²SCAN+rVV10 at one k-point, without spin. A cell counts as relaxed if no force is over 0.15 eV/Å. A learned potential proposes how the ions follow a strain or a field, and directions in which it slides are pinned. That can leave one cell's modulus a fifth too high. The moduli are Voigt's averages, an upper bound. Neighbours are counted within 1.32 times the cation's usual distance to its three nearest anions, and their means are over the cations. The mean bond length averages each kind of bond's median. The formation energy is from the elements' crystals and molecules, whose runs had their own cutoff and k-meshes, with no correction. The electrons' responses are plain r²SCAN's. The spectrum is of independent electrons on a finer mesh, with the empty bands raised by HSE06's shift. Tauc's line is fitted where α is 30,000 to 200,000 per cm, and no gap is given where it ends well below the cells' lowest transitions. The index is at 633 nm, from ε∞ in a finite field, with that spectrum's dispersion.", "check_against_measurements": {"summary": "Against measurements on dense films and bulk glasses of oxides and oxynitrides, this method's mean error, and its root-mean-square error in a change, were: density 1% low and 5% (45 cases); Young's modulus 18% low and 21% (29 cases); index 1% high and 3% (34 cases); dielectric constant κ 3% low and 37% (76 cases); Tauc gap 13% low and 23% (31 cases, and 1 with no value). Over amorphous materials of all sorts, they were 1% high and 2% for 50 bond lengths, and 1% high and 13% for 53 coordination numbers. No formation energy or thermal conductivity was compared.", "properties": {"density": {"bar": "met", "least_change_taken_as_resolved": "12%"}, "Young's modulus": {"bar": "missed, with an error in a change of 21% (23% among films), against a bar of 11% and 64% for predicting no change", "least_change_taken_as_resolved": "26%"}, "refractive index": {"bar": "missed, with an error in a change of 4.1% among films, against a bar of 3.5% and 19% for predicting no change", "least_change_taken_as_resolved": "7%"}, "dielectric constant κ": {"bar": "missed, with an error in a change of 37% (45% among films), against a bar of 15% and 90% for predicting no change", "least_change_taken_as_resolved": "57%"}, "Tauc gap": {"bar": "missed, with an error in a change of 23%, against a bar of 9% and 39% for predicting no change", "least_change_taken_as_resolved": "26%"}, "mean bond length": {"bar": "missed, with an error in a change of 2.7% among films, against a bar of 2% and 22% for predicting no change", "least_change_taken_as_resolved": "4%"}, "mean coordination number": {"bar": "missed, with an error in a change of 13% (15% among films), against a bar of 10% and 69% for predicting no change", "least_change_taken_as_resolved": "17%"}}}, "atoms_in_the_cell": {"Al": 10, "B": 6, "O": 62, "Si": 19}, "density_g_per_cm3": 2.387, "youngs_modulus_gpa": 63.692, "mean_coordination": 3.886, "mean_bond_length_angstrom": 1.642, "formation_energy_ev_per_atom": -2.927, "static_dielectric_constant": 4.734, "refractive_index": 1.518, "tauc_gap_ev": 6.675, "bulk_modulus_gpa": 41.483, "shear_modulus_gpa": 25.598, "electronic_dielectric_constant": 2.279, "hse06_gap_between_levels_at_gamma_ev": 6.169, "failures": [], "structure_from_the_learned_potential": {"cubic_cell_side_angstrom": 10.937, "positions_angstrom": {"Al": [[10.838, 9.945, 6.289], [8.663, 2.708, 9.759], [7.99, 10.298, 5.745], [9.958, 0.879, 3.84], [7.674, 1.759, 1.66], [10.861, 8.692, 3.243], [3.86, 9.341, 10.626], [2.214, 8.409, 5.615], [5.975, 0.777, 10.368], [7.571, 8.376, 3.418]], "B": [[6.336, 10.619, 3.226], [0.088, 6.982, 1.67], [2.434, 2.889, 1.719], [8.116, 5.314, 5.578], [10.296, 0.169, 1.714], [3.459, 1.039, 0.732]], "O": [[7.389, 3.234, 2.456], [8.081, 4.983, 4.262], [1.182, 1.329, 9.61], [1.399, 7.123, 9.103], [10.912, 0.125, 0.551], [9.255, 8.037, 4.072], [8.208, 4.419, 6.585], [7.649, 8.187, 10.126], [7.457, 10.115, 4.021], [9.455, 3.73, 0.023], [3.005, 5.975, 1.218], [3.142, 5.227, 9.523], [3.858, 0.875, 6.744], [6.172, 7.831, 4.287], [6.555, 0.656, 2.368], [5.678, 3.966, 4.486], [9.242, 8.95, 6.47], [8.043, 6.655, 5.917], [10.173, 8.002, 1.708], [0.962, 9.568, 9.682], [7.393, 8.78, 1.751], [2.099, 1.917, 4.913], [3.693, 3.445, 6.213], [0.711, 9.128, 4.829], [9.254, 1.001, 2.111], [7.561, 1.547, 10.817], [6.53, 10.66, 6.556], [0.909, 4.407, 4.986], [1.423, 8.906, 7.153], [6.212, 5.578, 2.496], [5.129, 9.997, 3.327], [10.625, 6.59, 5.936], [2.642, 1.53, 1.714], [10.701, 2.376, 3.887], [9.614, 6.264, 9.894], [1.448, 5.185, 7.38], [2.203, 6.71, 5.381], [5.737, 4.722, 7.103], [3.404, 8.89, 9.026], [10.757, 10.461, 2.855], [5.518, 7.364, 0.58], [4.684, 1.396, 0.422], [7.502, 5.788, 0.245], [3.82, 8.958, 5.352], [7.354, 6.135, 8.533], [6.027, 2.215, 6.399], [9.523, 0.15, 5.33], [1.23, 7.364, 2.546], [2.929, 8.562, 0.894], [5.075, 4.751, 0.242], [9.896, 2.239, 8.608], [2.842, 10.894, 0.012], [7.39, 3.521, 8.927], [5.621, 0.83, 8.714], [1.894, 3.519, 2.777], [5.636, 9.843, 10.822], [2.761, 3.51, 0.557], [0.139, 0.236, 7.426], [3.814, 7.637, 3.156], [1.57, 2.378, 7.385], [0.668, 4.66, 9.809], [0.009, 5.746, 1.152]], "Si": [[6.831, 4.374, 3.411], [1.214, 10.935, 10.452], [2.816, 7.386, 1.945], [1.18, 3.049, 4.165], [6.617, 8.576, 0.382], [4.752, 8.578, 4.105], [5.494, 0.85, 7.122], [1.098, 5.704, 5.902], [0.378, 1.605, 8.208], [2.807, 2.09, 6.374], [5.284, 3.608, 6.021], [9.354, 7.514, 5.667], [8.052, 6.617, 9.892], [10.335, 5.045, 10.728], [1.669, 5.545, 8.915], [1.85, 8.614, 8.711], [6.051, 5.829, 0.92], [7.177, 4.665, 7.857], [3.468, 4.881, 0.128]]}}, "structure_relaxed_by_dft": {"cubic_cell_side_angstrom": 10.898, "positions_angstrom": {"Al": [[10.788, 9.907, 6.282], [8.616, 2.686, 9.719], [7.944, 10.231, 5.741], [9.853, 0.866, 3.846], [7.633, 1.779, 1.631], [10.817, 8.661, 3.235], [3.853, 9.316, 10.57], [2.19, 8.385, 5.598], [5.951, 0.776, 10.305], [7.547, 8.353, 3.402]], "B": [[6.313, 10.615, 3.233], [0.08, 6.967, 1.642], [2.408, 2.855, 1.738], [8.129, 5.237, 5.57], [10.243, 0.182, 1.712], [3.46, 1.027, 0.747]], "O": [[7.338, 3.284, 2.357], [8.128, 4.884, 4.257], [1.191, 1.347, 9.584], [1.416, 7.081, 9.145], [10.887, 0.136, 0.567], [9.223, 7.998, 4.063], [8.204, 4.362, 6.597], [7.662, 8.174, 10.071], [7.458, 10.096, 4.0], [9.426, 3.701, 0.011], [3.003, 5.935, 1.257], [3.178, 5.192, 9.522], [3.802, 0.876, 6.715], [6.167, 7.837, 4.317], [6.527, 0.711, 2.397], [5.678, 3.981, 4.434], [9.186, 8.898, 6.464], [8.017, 6.585, 5.884], [10.115, 7.978, 1.695], [0.936, 9.536, 9.65], [7.355, 8.768, 1.741], [2.016, 1.883, 4.895], [3.66, 3.435, 6.107], [0.697, 9.108, 4.819], [9.197, 1.014, 2.094], [7.538, 1.516, 10.76], [6.462, 10.589, 6.506], [0.872, 4.384, 4.991], [1.375, 8.817, 7.141], [6.281, 5.664, 2.517], [5.111, 9.989, 3.348], [10.593, 6.558, 5.947], [2.65, 1.499, 1.75], [10.573, 2.377, 3.889], [9.606, 6.221, 9.799], [1.529, 5.208, 7.352], [2.187, 6.696, 5.298], [5.712, 4.691, 7.05], [3.387, 8.874, 8.974], [10.674, 10.425, 2.864], [5.517, 7.338, 0.537], [4.681, 1.389, 0.421], [7.517, 5.777, 0.233], [3.795, 8.949, 5.369], [7.31, 6.111, 8.493], [5.984, 2.187, 6.321], [9.473, 0.145, 5.357], [1.223, 7.368, 2.523], [2.939, 8.515, 0.87], [5.092, 4.711, 0.322], [9.842, 2.206, 8.572], [2.833, 10.854, 0.011], [7.324, 3.498, 8.918], [5.585, 0.838, 8.658], [1.815, 3.486, 2.767], [5.625, 9.818, 10.757], [2.764, 3.475, 0.581], [0.218, 0.241, 7.388], [3.819, 7.639, 3.154], [1.56, 2.433, 7.369], [0.69, 4.604, 9.755], [0.016, 5.731, 1.119]], "Si": [[6.847, 4.392, 3.381], [1.209, 0.006, 10.414], [2.818, 7.363, 1.951], [1.101, 3.029, 4.157], [6.612, 8.558, 0.354], [4.738, 8.571, 4.13], [5.441, 0.834, 7.067], [1.111, 5.689, 5.879], [0.386, 1.62, 8.177], [2.764, 2.094, 6.331], [5.256, 3.592, 5.951], [9.316, 7.464, 5.655], [8.048, 6.599, 9.829], [10.316, 5.009, 10.664], [1.709, 5.512, 8.903], [1.83, 8.566, 8.696], [6.075, 5.825, 0.93], [7.135, 4.633, 7.833], [3.486, 4.843, 0.171]]}}, "run_times": ["melt and quench on the learned potential PET-MAD-S 1.6 (with VASP's single points, to correct its pressure), 6 runs (97 atoms): 4,519 to 4,938 s each on 4 vCPUs (Intel Xeon).", "r²SCAN+rVV10 relaxation in VASP, 6 runs (97 atoms): 233 to 867 s each on 16 vCPUs (AMD EPYC, Intel Xeon).", "r²SCAN response to a field in VASP, 4 runs (97 atoms): 610 to 1,433 s each on 16 vCPUs (AMD EPYC, Intel Xeon).", "r²SCAN+rVV10 force constants in VASP, 4 runs (97 atoms): 387 to 766 s each on 16 vCPUs (AMD EPYC).", "r²SCAN+rVV10 elastic constants in VASP, 6 runs (97 atoms): 587 to 1,064 s each on 16 vCPUs (AMD EPYC, Intel Xeon).", "HSE06 levels in VASP, 4 runs (97 atoms): 97 to 496 s each on 16 vCPUs (AMD EPYC).", "r²SCAN optical spectrum in VASP, 4 runs (97 atoms): 393 to 819 s each on 16 vCPUs (AMD EPYC).", "r²SCAN response to a field in VASP (again, by damped steps, as the Born charges had missed their sum rule), 2 runs (97 atoms): 1,692 to 2,587 s each on 16 vCPUs (AMD EPYC)."]}